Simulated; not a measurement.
{"step": "Ti(N(CH3)2)4* → Ti(CH3NCH2)(N(CH3)2)3* + H*", "covered_by": "I*, 10 in the cell, or 5.5 a nm²", "face": "C54-TiSi₂(111)", "about": "Part of a network of reactions for the thermal atomic layer deposition of TiSi2 on itself. The slab was cut from the crystal at rev-vdW-DF2's lattice (a = 4.805, b = 8.267, c = 8.541 Å), and is 6.9 Å thick, with its lowest 42% of atoms held and Si outermost. In rev-vdW-DF2 it had the lowest surface energy of 26 endings of 9 low-index faces that aren't polar, each in its smallest cell, at chemical potentials midway between those of the film's equilibria with its two neighbouring solids. In rev-vdW-DF2's tests of this slab with Cl, CO and an adatom, a finer k-mesh than the energies' moved an energy of adsorption by up to 0.01 eV (1.1%), a wider cell (where the site was the same) by 0.006 eV (0.5%), and more held layers by 0.04 eV (3.5%), where the percentages are of those energies' mean size. The film is taken to be this form of the crystal, though it may grow in another, or be amorphous.", "method": "Plane-wave PAW DFT in our DFT code. rev-vdW-DF2 made the structures and vibrations, from starts that learned potentials proposed, and r²SCAN+rVV10, optB88-vdW and RPBE are single points on those structures. optB88-vdW is close kin to rev-vdW-DF2, so their agreement shows little. RPBE has no dispersion, so it binds large fragments too weakly, to the slab and to each other. A star marks what is adsorbed. Energies are electronic, with no zero-point energy unless they say so. PET-MAD ran with D3 dispersion. The slab is Ti32Si64, with its lowest 40 atoms held, in a cell of 1.82 nm² by 30 Å, with a dipole correction. Its k-mesh is 2×2 shifted for structures and 2×2 shifted for energies, which are extrapolated from a Gaussian smearing of 0.2 eV. Each energy had a search for lower electronic states. rev-vdW-DF2's also tested for a magnet, and the other methods have spin only where it found one. In a bond or a structure the slab's atoms are marked (s) and the layer's (l), and z is from the slab's highest atom under the layer alone. Atoms count as bonded within 1.22 times the sum of their covalent radii plus 0.1 Å, and hollows of different stacking aren't told apart. Wavenumbers are with the slab held still, so by the reduced mass the stretch of a bond to one of its atoms is too low, by up to about half where that atom is much the lighter. The layer is held still too, so the stretch of a heavy atom's bond to one of its light atoms can be several times too low. The layer's copies are spectators, and whatever the equation names is added to them. Every structure has that same count, which stay whole on the slab but are arranged anew, and its energy is taken against the layer alone, as its own search arranged it, which needn't be the lowest way. What is added can squeeze the spectators into the rest of a small cell, which can cost more than on a wide face at this coverage. Only a metal atom that is added, bare or in a complex, may bond to spectators, and not if one of its ligands is their like. Any other bond to one counts as another species, and so as another step. Whether such a layer would form, or last at a process's temperature, isn't tested here. Each reactant and product is at its lowest found, in a cell of its own with the whole layer. But Ti(N(CH3)2)4* was sought by landing the free molecule, so a lower form may lie behind a barrier. A path may pass through such a form, and the values still count from the given one.", "the_layer_alone_in_rev-vdW-DF2": {"copies_by_their_bonds": {"I to 1 Si and 1 Ti": 8, "I to 1 Si": 2}, "it_rebuilds_the_face": "It moves atoms of the slab by up to about 0.8 Å."}, "search": "The learned potential PET-MAD began 18 scans and 40 guesses with the bonds half made, tried tops in 64 further arrangements of the spectators, and refined the lowest. A further search put DFT's top on the clean face among the spectators. DFT tried only the lowest few paths, and a lower one may exist. Moves between sites, of the spectators too, are taken to be faster than the step.", "known_errors": ["Against 15 barriers of small molecules on Ru, Rh, Ir and NiAl, derived from measurements (three are those of functionals that match molecular beams, one of them RPBE), the mean absolute error was 0.41 eV (46% of the mean size) in rev-vdW-DF2, 0.50 (55%) in r²SCAN+rVV10, 0.35 (39%) in optB88-vdW and 0.16 (18%) in RPBE. On average rev-vdW-DF2 put the 7 from the gas 0.56 eV (77%) too low, the 5 splittings on the surface 0.29 eV (31%) too low and the 3 recombinations 0.28 eV (22%) too high. In rev-vdW-DF2, 29 differences between them of over 0.2 eV (0.87 on average) were 58% off, and 86% had the right sign. So rev-vdW-DF2 missed our pass mark (0.2 eV and 25%, with differences under 50% off and 85% right in sign). RPBE met it. Trends between faces are barely tested. No measured case had a halogen, a precursor or a large ligand, or was on Mo or a silicide.", "In all 26 whole reactions that were checked against tabulated enthalpies (of metal halides, carbonyls and RuO₄), all four methods put the way from the gaseous precursor to the film too far uphill, by a mean 1.6 to 1.9 eV a molecule (47% to 57% of the mean size). Their spread doesn't show this error, and how it's shared among the steps is unknown.", "That check is of clean faces. Among spectators only two values were checked, water's binding among O on Ru and CO's barrier to burning among O on Rh (with 0.44 of a layer, against the measured 0.5), and the mean absolute error was 0.18 eV (20% of the mean size) in rev-vdW-DF2, 0.33 (37%) in r²SCAN+rVV10, 0.18 (21%) in optB88-vdW and 0.27 (30%) in RPBE. These are too few for a pass.", "A lower arrangement may exist. A fragment that is no step's reactant has seldom had such a start.", "Of 161 random states and tops on covered faces, a search twice as long from another seed found one lower by over 0.1 eV for 29 (18%), by 1.12 eV at most, and only a higher one for 25. It found one for 1 of the 2 that had none.", "In 14 random cases with no spin in the narrower cells, VASP's r²SCAN+rVV10 gave the saddles' heights over their two ends within 0.008 eV of this program's on average (1.0% of their mean size), and 0.04 eV at worst."], "outcome": "The top is a saddle that was converged on DFT's forces, with a negative curvature along its mode. DFT relaxations from its two sides gave the structures before and after it. Those could stop at 0.05 eV/Å, so either may be a shelf and no true minimum.", "top_above_the_reactants_eV": {"covered": {"rev-vdW-DF2": 0.76, "r²SCAN+rVV10": 0.76, "optB88-vdW": 0.76, "RPBE": 1.0, "range": "0.24 eV, 29% of their mean size (0.00 eV without RPBE)"}, "clean": {"rev-vdW-DF2": 1.24, "r²SCAN+rVV10": 1.32, "optB88-vdW": 1.25, "RPBE": 1.37}}, "top_above_the_free_molecule_eV": {"covered": {"rev-vdW-DF2": 0.03, "r²SCAN+rVV10": -0.13, "optB88-vdW": -0.21, "RPBE": 1.89, "range": "2.10 eV, 372% of their mean size (0.24 eV without RPBE)", "signs": "differ, but only by RPBE's"}, "clean": {"rev-vdW-DF2": -0.62, "r²SCAN+rVV10": -0.71, "optB88-vdW": -0.73, "RPBE": 1.74}}, "rise_of_the_top_from_the_clean_face_eV": {"rev-vdW-DF2": 0.66, "r²SCAN+rVV10": 0.58, "optB88-vdW": 0.52, "RPBE": 0.14, "range": "0.52 eV, 109% of their mean size (0.14 eV without RPBE)", "signs": "agree"}, "rates": {"about": "By transition-state theory, at kT/h over the highest in free energy of the top and the two sides, with no tunnelling, diffusion or count of equivalent paths. Where two fragments meet, a constant is per site, and is to be multiplied by both coverages. The adsorbate's atoms vibrate harmonically on a rigid slab, with imaginary modes and those under 50 cm⁻¹ raised to that, which understates the entropy of what is loosely bound. They leave out the layer's own vibrations and the entropy of its arrangements. The products apart have no energy here, so no rise to them is counted.", "°C": [200, 300, 400], "forward": {"rev-vdW-DF2_zero_point_change_to_the_top_eV": -0.12, "rev-vdW-DF2_prefactor_over_the_top_at_300_°C_per_s": "8.4e+11", "log10_rate_constant_per_s": {"rev-vdW-DF2": [5.0, 6.3, 7.1], "r²SCAN+rVV10": [5.1, 6.3, 7.2], "optB88-vdW": [5.0, 6.3, 7.1], "RPBE": [2.5, 4.1, 5.3], "range": [2.6, 2.2, 1.9], "range_without_RPBE": [0.1, 0.0, 0.1]}}, "from_the_gas": {"about": "Of an ideal gas that is trapped at every collision, and then either leaves or takes this step, on 15 sites a nm². It assumes a free way to where the path begins, which may be a ready hole in the layer, so the real chance may be orders of magnitude lower.", "collisions_per_site_and_s_at_10_Pa": [5400.0, 4900.0, 4500.0], "log10_chance_per_collision_if_the_way_in_is_free": {"rev-vdW-DF2": [-6.4, -6.4, -6.3], "r²SCAN+rVV10": [-4.7, -5.0, -5.1], "optB88-vdW": [-3.8, -4.2, -4.5], "RPBE": [-26.1, -22.7, -20.2], "range": [22.3, 18.5, 15.7], "range_without_RPBE": [2.6, 2.2, 1.8]}}}, "in_rev-vdW-DF2": {"apart": {"Ti(N(CH3)2)4*": "no bond to the slab"}, "along_the_path": {"before": {"eV_against_the_top_on_the_structures_mesh": -0.38, "parting_C2–H4_Å": 1.14, "bonded": "no bond to the slab"}, "top": {"eV_against_the_top_on_the_structures_mesh": 0.0, "parting_C2–H4_Å": 1.59, "bonded": "H to 1 Ti"}, "after": {"eV_against_the_top_on_the_structures_mesh": -0.49, "parting_C2–H4_Å": 2.69, "bonded": "H to 1 Si and 1 Ti"}}, "at_the_top": {"bonds_to_the_slab_Å": {"H4–Ti(s)": [2.07]}, "own_bonds_Å": {"Ti1–N6": 2.09, "C2–N6": 1.33, "N6–C7": 1.46, "Ti1–N15": 1.9, "C11–N15": 1.45, "N15–C16": 1.45, "Ti1–N24": 1.9, "C20–N24": 1.46, "N24–C25": 1.45, "Ti1–N33": 1.88, "C29–N33": 1.45, "N33–C34": 1.45}, "bader_charge_e": 0.22, "bader_charges_e": {"Ti1": 1.95, "C2": 0.49, "N6": -1.18, "C7": 0.31, "C11": 0.33, "N15": -1.11, "C16": 0.35, "C20": 0.32, "N24": -1.11, "C25": 0.36, "C29": 0.35, "N33": -1.11, "C34": 0.3}, "work_function_eV": {"the_layer_alone": 5.04, "with_it": 4.2}, "wavenumbers_cm-1": "868i 31 40 51 59 64 73 80 83 93 103 107 120 126 141 156 165 174 182 185 191 203 207 224 245 250 272 288 298 299 307 337 342 359 388 515 555 564 584 596 752 930 938 941 948 987 1039 1041 1041 1053 1055 1058 1064 1100 1100 1104 1107 1146 1151 1159 1210 1231 1239 1240 1245 1354 1381 1384 1388 1389 1394 1407 1408 1410 1413 1415 1418 1427 1427 1431 1433 1435 1437 1441 1453 1456 1459 1480 2848 2865 2867 2871 2874 2880 2880 2901 2903 2905 2911 2912 2918 2923 2934 2939 2963 2979 3002 3016 3016 3028 3048", "to_the_nearest_spectators_Å": ["H21–I(l) 3.00", "H32–I(l) 3.11", "H35–I(l) 3.20"], "structure_Å": "Ti1 0.00 0.00 4.62; C2 -1.13 -0.67 1.90; H3 -2.07 -1.03 1.46; H4 -0.71 -0.11 0.47; H5 -0.32 -1.41 1.92; N6 -1.18 0.20 2.91; C7 -2.35 1.07 2.92; H8 -2.43 1.60 3.88; H9 -2.26 1.84 2.12; H10 -3.28 0.50 2.75; C11 -0.11 2.60 5.81; H12 -0.04 2.83 6.89; H13 0.12 3.53 5.25; H14 -1.16 2.34 5.59; N15 0.79 1.52 5.44; C16 2.18 1.83 5.71; H17 2.82 0.98 5.44; H18 2.51 2.71 5.14; H19 2.33 2.04 6.79; C20 -1.83 -1.94 5.56; H21 -1.57 -2.24 4.53; H22 -1.59 -2.79 6.23; H23 -2.93 -1.80 5.59; N24 -1.13 -0.74 5.95; C25 -1.40 -0.34 7.32; H26 -1.13 -1.14 8.02; H27 -0.83 0.56 7.58; H28 -2.48 -0.12 7.46; C29 1.71 -2.57 4.76; H30 2.72 -2.54 5.22; H31 1.00 -2.91 5.51; H32 1.75 -3.32 3.94; N33 1.33 -1.27 4.25; C34 2.20 -0.75 3.21; H35 2.18 -1.38 2.30; H36 3.25 -0.68 3.54; H37 1.88 0.27 2.91; Ti(s) -1.00 0.93 -1.29; I(l) -3.19 -3.64 2.43; I(l) 0.39 -4.62 1.47; I(l) 4.46 -3.47 1.48"}}, "notes": ["Ti(N(CH3)2)4* is bound differently on the clean face (Ti to 2 Si and 1 Ti; N to 1 Si (×2)), so the two faces' values are of unlike states.", "The two faces' tops are bound in unlike ways, so their difference includes a change of path.", "In RPBE the reactant lies above the free molecule at this structure, so barriers and rates from that state mean little there."], "doubts": ["The barrier to getting through the layer from the gas has no estimate here, and may be what limits this step."], "run_times": ["a search for a fragment's layers with the learned potential PET-MAD (116 atoms): 2,469 s on 16 vCPUs (AMD EPYC).", "anneals by molecular dynamics, and relaxations with a learned potential, and not DFT (106 atoms): 65 s on one shared H100.", "relaxations with a learned potential, and not DFT (106 atoms): 1 s on one shared H100.", "rev-vdW-DF2 relaxation of a slab in our DFT code, 4 runs (106 atoms): 126 to 226 s each on 16 vCPUs (AMD EPYC).", "rev-vdW-DF2 single point on a slab in our DFT code, with a search for lower electronic states, 4 runs (106 to 143 atoms): 67 to 493 s each on 16 vCPUs (AMD EPYC, Intel Xeon).", "a search for a fragment's poses with the learned potential PET-MAD (133 atoms): 2,240 s on 16 vCPUs (AMD EPYC).", "a search for a step's saddles with the learned potential PET-MAD, 3 runs (133 to 143 atoms): 1,317 to 2,415 s each on 16 vCPUs (AMD EPYC).", "a search for a fragment's poses among spectators with the learned potential PET-MAD (143 atoms): 1,457 s on 16 vCPUs (AMD EPYC).", "rev-vdW-DF2 search for a saddle and its ends in our DFT code, with the learned potential PET-MAD choosing the steps, 3 runs (143 atoms): 1,235 to 11,182 s each on 16 vCPUs (AMD EPYC, Intel Xeon).", "r²SCAN+rVV10 single point on a slab in our DFT code, with a search for lower electronic states, 2 runs (106 to 143 atoms): 97 to 154 s each on 16 vCPUs (AMD EPYC).", "optB88-vdW single point on a slab in our DFT code, with a search for lower electronic states, 2 runs (106 to 143 atoms): 46 to 57 s each on 16 vCPUs (AMD EPYC).", "RPBE single point on a slab in our DFT code, with a search for lower electronic states, 2 runs (106 to 143 atoms): 36 to 43 s each on 16 vCPUs (AMD EPYC).", "rev-vdW-DF2 force constants of an adsorbate by finite differences in our DFT code, 7 runs (143 atoms): 851 to 1,572 s each on 16 vCPUs (AMD EPYC, Intel Xeon)."]}